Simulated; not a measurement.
{"series": "desorption of a group V dimer, as the top layers change (reaction: 2 P (top layer) → P₂(g) + a dimer vacancy; crystal: Ge; face: (001)-2×1; cover of the other sites: none; at the two atoms of one dimer (bare P and bare P))", "what_changes": "the top layers", "about": "These values are gathered from the members' own records, and the series may have further members that aren't given here. A pair of members is compared in the methods that have both. The methods disagree on it if two put it in opposite orders, each by more than any stated margin, and it's otherwise too close to tell if one is within that margin. Signs are counted likewise. A percentage is null where the mean size is within the margin. Agreement between methods doesn't show that they're right.", "quantities": [{"quantity": "the largest rise on the whole way from the reactants to the products, any desorption included, in eV", "methods_and_checks": ["Plane-wave PAW DFT on slabs in the DFT code, with no zero-point terms. A learned potential proposed the structures, r²SCAN+rVV10 converged them, and any other method is a single point on those. This sort of step hasn't been checked against measurements. Where 17 of our saddles' energies from the gas were set against experiments, mostly for small molecules on silicon and metals, r²SCAN+rVV10 was off by 0.38 eV on average (70% of their mean size), and too low in 16. On the same structures the error was 0.30 eV (55%) in rev-vdW-DF2, 0.28 eV (51%) in RPBE. RPBE has no dispersion term, so can put a state that dispersion binds, as it does a large adsorbed molecule, far too high. The methods' agreement is therefore also counted without it."], "members": [{"member": "one whole layer of the element that leaves", "note": "No saddle was found. Its own record lists a doubt.", "r²SCAN+rVV10": 4.64, "HSE06-D3(BJ)": 4.93, "rev-vdW-DF2": 4.43, "RPBE": 3.78}, {"member": "the crystal's own", "note": "No saddle was found. The program warned of one of its states in HSE06-D3(BJ).", "r²SCAN+rVV10": 4.29, "HSE06-D3(BJ)": 4.64, "rev-vdW-DF2": 3.42, "RPBE": 2.71}], "agreement": {"margin": 0.03, "all methods but RPBE": {"on_each_member's_sign": {"agree": 2, "disagree": 0}, "on_each_pair's_order": {"agree": 1, "disagree": 0}}, "all methods": {"on_each_member's_sign": {"agree": 2, "disagree": 0}, "on_each_pair's_order": {"agree": 1, "disagree": 0}}, "HSE06-D3(BJ) against r²SCAN+rVV10": {"on_each_member's_sign": {"agree": 2, "disagree": 0}, "on_each_pair's_order": {"agree": 1, "disagree": 0}, "mean_difference": 0.32, "mean_absolute_difference_as_percent_of_the_mean_size": 7.2, "mean_absolute_difference_in_changes_between_members_as_percent_of_their_mean_size": 17.1}, "rev-vdW-DF2 against r²SCAN+rVV10": {"on_each_member's_sign": {"agree": 2, "disagree": 0}, "on_each_pair's_order": {"agree": 1, "disagree": 0}, "mean_difference": -0.54, "mean_absolute_difference_as_percent_of_the_mean_size": 12.1, "mean_absolute_difference_in_changes_between_members_as_percent_of_their_mean_size": 188.6}, "RPBE against r²SCAN+rVV10": {"on_each_member's_sign": {"agree": 2, "disagree": 0}, "on_each_pair's_order": {"agree": 1, "disagree": 0}, "mean_difference": -1.22, "mean_absolute_difference_as_percent_of_the_mean_size": 27.3, "mean_absolute_difference_in_changes_between_members_as_percent_of_their_mean_size": 205.7}}}, {"quantity": "the reaction energy, in eV", "methods_and_checks": ["Plane-wave PAW DFT on slabs in the DFT code, with no zero-point terms. A learned potential proposed the structures, r²SCAN+rVV10 converged them, and any other method is a single point on those. This sort of step hasn't been checked against measurements. Where 17 of our saddles' energies from the gas were set against experiments, mostly for small molecules on silicon and metals, r²SCAN+rVV10 was off by 0.38 eV on average (70% of their mean size), and too low in 16. On the same structures the error was 0.30 eV (55%) in rev-vdW-DF2, 0.28 eV (51%) in RPBE. RPBE has no dispersion term, so can put a state that dispersion binds, as it does a large adsorbed molecule, far too high. The methods' agreement is therefore also counted without it."], "members": [{"member": "one whole layer of the element that leaves", "note": "Its own record lists a doubt.", "r²SCAN+rVV10": 4.64, "HSE06-D3(BJ)": 4.93, "rev-vdW-DF2": 4.43, "RPBE": 3.78}, {"member": "the crystal's own", "note": "The program warned of one of its states in HSE06-D3(BJ).", "r²SCAN+rVV10": 4.29, "HSE06-D3(BJ)": 4.64, "rev-vdW-DF2": 3.42, "RPBE": 2.71}], "agreement": {"margin": 0.03, "all methods but RPBE": {"on_each_member's_sign": {"agree": 2, "disagree": 0}, "on_each_pair's_order": {"agree": 1, "disagree": 0}}, "all methods": {"on_each_member's_sign": {"agree": 2, "disagree": 0}, "on_each_pair's_order": {"agree": 1, "disagree": 0}}, "HSE06-D3(BJ) against r²SCAN+rVV10": {"on_each_member's_sign": {"agree": 2, "disagree": 0}, "on_each_pair's_order": {"agree": 1, "disagree": 0}, "mean_difference": 0.32, "mean_absolute_difference_as_percent_of_the_mean_size": 7.2, "mean_absolute_difference_in_changes_between_members_as_percent_of_their_mean_size": 17.1}, "rev-vdW-DF2 against r²SCAN+rVV10": {"on_each_member's_sign": {"agree": 2, "disagree": 0}, "on_each_pair's_order": {"agree": 1, "disagree": 0}, "mean_difference": -0.54, "mean_absolute_difference_as_percent_of_the_mean_size": 12.1, "mean_absolute_difference_in_changes_between_members_as_percent_of_their_mean_size": 188.6}, "RPBE against r²SCAN+rVV10": {"on_each_member's_sign": {"agree": 2, "disagree": 0}, "on_each_pair's_order": {"agree": 1, "disagree": 0}, "mean_difference": -1.22, "mean_absolute_difference_as_percent_of_the_mean_size": 27.3, "mean_absolute_difference_in_changes_between_members_as_percent_of_their_mean_size": 205.7}}}]}